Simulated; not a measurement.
{"film": "amorphous InGaZnO₄", "defect": "an oxygen vacancy", "series": "Oxygen vacancies in amorphous InGaZnO₄, from site to site", "method": "Plane-wave PAW DFT in our DFT code, at the one k-point (¼, ¼, ¼) and at the film's own fixed lattice. r²SCAN found the structures, with the middle of a smooth cutoff at 330 eV in the searches and then at 540 eV. HSE06, DD-PBE0 and HISS are single points at those structures, at 510 eV. DD-PBE0 has 1/ε∞ = 0.276 of exact exchange, by the film's calculated ε∞, and HISS is a double range-separated hybrid. An even number of electrons was relaxed without spin, and then tested for a lower magnetic state in r²SCAN, but in the hybrids only at saddles with a narrow gap. \"HSE06, relaxed\" is no single point, but has each structure converged again in HSE06. At each charge DFT relaxed starting structures about the site, and for a full shell that stayed there a learned potential proposed more. The lowest form at the site was taken, which needn't be the lowest in the cell. Where hops were searched, it then settled, step by step, into any lower minimum that it reaches with its electrons kept, either over less than 0.2 eV or, if that minimum is no hop away, by a way no higher than its lowest hop. Values are for the settled form unless they say otherwise. A vacancy lies at that O site of the perfect film which is left over when all O are matched to those by the least movement, so it can move while trapped electrons stay on some of the same metals. An ionised one often settles at another site, and its main level then includes that move. Annealing, which wasn't done, would let an ionised one find lower sites and the glass close up further about it, and so raise its levels. A formation energy has the Fermi level at the conduction edge, counts O from ½O₂ and H from ½H₂ at rest, and has Kumagai and Oba's correction for a charge's images. A level (q/q′) is the Fermi level at which those charges tie. Levels are counted from the same method's conduction edge in the perfect cell, with its atoms at rest, so a negative one is in the gap and a positive one in the band. That edge is at Γ, from a 2×2×2 mesh. Electrons that spread over more than a quarter of the atoms are the band's, and give no value. Atoms' shares and charges, lengths and harmonic wavenumbers are r²SCAN's. A free energy adds the ideal gas and three modes for each atom that comes or goes, and no other change in the film's vibrations or edges. To see whether the glass itself had relaxed, each full shell's form was undone, with any missing O put back in the best of up to 25 holes. A form one hop away wasn't, and may include such a gain. It's the end of one of the lowest few hops, and others may end lower. In, Ga and Zn count as bonded to O within 2.65, 2.35 and 2.5 Å, and to H within 2.45, 2.2 and 2.25. A bond to O is broken or made if it passes that by 0.15 Å on both sides. Coordinates are in Å from the O, the vacant site, the H or the middle of two H.", "film's_making": "The film is modelled by 8 cubic, periodic and stoichiometric cells of 168 atoms, with no surface and no hydrogen of their own. A learned potential cooled each from a melt, at 10 K/ps from 1,900 to 700 K, at no pressure. r²SCAN relaxed the cells to zero pressure, though a cube keeps a shear stress of about 1 GPa, and aged them: it put a vacancy (neutral, and +2) or a proton at each O, or a hydride beside each metal atom, relaxed, undid that and relaxed again, and kept any form that was over 0.04 eV lower with no O–O or metal–metal bond. A wider search can still find lower ones. A sputtered or ALD film isn't made so, and its structure may differ.", "known_errors": "At 34 sites r²SCAN's search was repeated with twice the effort and another seed. Of their 60 forms, 49 kept their energy within 0.05 eV. Seven came out lower, by up to 0.4 eV (about 30% of r²SCAN's gap), and four higher, by up to 0.75. Forms in five compositions were relaxed again in cells eight times as large, in r²SCAN at the lower cutoff and with no new search. Some bare vacancies then gave their electrons to the band, and fell by 0.4 to 1.5 eV (30% of r²SCAN's gap or more), so the small cell can hold forms that a film wouldn't. They were all three neutral ones whose filled level lay within 0.3 eV of the conduction edge, three of 13 from there to 0.7, and seven of nine at +1 within 0.6, but none of 13 deeper forms. With electrons kept at the defect, 39 levels moved by 0.05 eV (root mean square; 4% of that gap), and 81 formation energies by 0.06, but 20 others, in which more than five atoms move over 0.5 Å, by 0.18 (15%). At the same structures, 16 r²SCAN levels differed in VASP by 0.04 eV, and 40 formation energies by 0.07 (root mean squares; 3 and 5% of the gap). From each method's conduction edge, 29 levels lay on average 0.57 eV higher in r²SCAN than in the RPA with G₀W₀'s edge, and 0.40 higher in HSE06 (19 and 14% of G₀W₀'s gap). DD-PBE0's and HISS's differed from the RPA's by 2 and 5% of it (root mean squares), though their gaps are 17% wider. Where the ionised vacancy barely stays at its site, how far it settles depends on the search. ", "lab_check": "We found no measured thermodynamic level or formation energy of this defect in an amorphous film, so those and their trends with composition are unchecked. In crystalline ZnO, each method makes the vacancy deep, with no stable +1 charge, as is observed. Its filled level's depth there was 32% (1.0 eV) less than its absorption peak's energy in HSE06, which misses our bar of 0.8 eV, and 9 to 11% less in DD-PBE0 and HISS. With no bar set, 53 neutral vacancies' filled levels in amorphous InGaZnO₄ were compared with the mean optical depths of states in two sorts of transistor, which were put down to vacancies only by comparison with DFT. On average HSE06's were 17 and 31% too shallow, DD-PBE0's 36 and 13% too deep, and HISS's within 15%. HSE06's gap of amorphous InGaZnO₄ is 21% under measured ones, and DD-PBE0's and HISS's are 8 to 9% over.", "cell": {"atoms": "In24 Ga24 Zn24 O96", "side_Å": 12.93, "film's_density_g/cm³": 5.84}, "site": "cell 2, site 89 (Ga2Zn), an O that was chosen at random, apart from its cell's others", "that_O_in_the_perfect_film": {"its_metals_(and_how_many_O_each_has)": "Ga at 1.84 Å (4 O), Ga at 1.89 Å (5 O), Zn at 1.93 Å (4 O)", "Bader_charge_e": -1.31, "electron's_potential_energy_over_the_mean_at_O_eV": 0.11, "atoms_within_3.5_Å_xyz": "O 0.00 0.00 0.00; Ga -1.52 -0.96 -0.39; Ga 0.00 1.68 -0.86; Zn 1.78 -0.70 -0.27; O -1.57 2.11 0.11; O 0.80 0.98 -2.42; O -1.49 -0.67 -2.25; O 0.88 2.57 0.66; O -0.93 0.50 2.59; Ga -0.64 2.11 1.75; O 1.56 -1.79 1.62; O -1.25 -2.58 0.38; O 3.04 0.66 0.00; O 1.59 -2.53 -0.86; Ga 0.49 -3.06 0.74; In 0.80 -0.55 3.08; Ga -0.10 -0.32 -3.37; O -3.32 -0.57 -0.39"}, "cell's_gap_eV": {"r²SCAN": 1.43, "HSE06": 2.58, "DD-PBE0": 3.53, "HISS": 3.49, "HSE06, relaxed": 2.64}, "calculated_static_permittivity_in_the_correction": 13.1, "charges": [{"charge": "+2", "starting_structures": "28, of which 1 went to another place or bonding", "film's_change": {"furthest_move": "O by 1.41 Å", "move_over_0.5_Å": "11 O, 3 Ga, 3 Zn and 2 In", "bonds_broken": "5 In–O, 2 Ga–O and 2 Zn–O", "bonds_made": "1 In–O, 4 Ga–O and 4 Zn–O"}, "atoms_within_3.5_Å_xyz": "Zn 1.54 -0.52 -0.04; O 0.94 1.43 0.64; O 0.32 -2.00 -0.65; Ga 0.08 2.07 -0.89; Ga -1.66 -1.43 -0.61; O -1.49 2.01 0.09; Ga -0.61 1.78 1.75; O -1.42 -0.51 -2.16; O 0.78 1.13 -2.27; O -0.90 0.19 2.58; O 1.47 -1.71 1.69; O -1.69 -2.44 0.87; Ga 0.10 -2.94 1.14; O 3.19 0.17 -0.54; Ga 0.11 -0.31 -3.27; In 0.92 -0.51 3.33", "formation_energy_eV": {"r²SCAN": 2.35, "HSE06": 2.6, "DD-PBE0": 3.47, "HISS": 3.72, "HSE06, relaxed": 2.67}, "of_which_the_images'_correction_in_r²SCAN_eV": 0.35}, {"charge": "+1", "starting_structures": "8, of which 7 gave electrons to the conduction band", "trapped_electrons": {"of_the_highest_filled_level": "Ga with 3 O has 39% (and gains 0.61 e)"}, "film's_change": {"furthest_move": "Ga by 1.86 Å", "move_over_0.5_Å": "2 Ga, 9 O, 3 Zn and 1 In", "bonds_broken": "2 In–O, 4 Ga–O and 2 Zn–O", "bonds_made": "1 In–O, 4 Ga–O and 4 Zn–O"}, "trapped_electrons'_Kohn–Sham_level_eV": {"r²SCAN": -1.2, "HSE06": -1.86, "DD-PBE0": -2.76, "HISS": -2.56, "HSE06, relaxed": -1.86}, "formation_energy_eV": {"r²SCAN": 4.01, "HSE06": 4.17, "DD-PBE0": 4.64, "HISS": 4.91, "HSE06, relaxed": 4.21}, "of_which_the_images'_correction_in_r²SCAN_eV": 0.12}, {"charge": "0", "starting_structures": "38, of which 9 gave electrons to the conduction band", "trapped_electrons": {"of_the_highest_filled_level": "Ga with 3 O has 36% (and gains 1.03 e), Zn with 4 O has 10% (and gains 0.13 e)", "closest_of_those_metals": "Ga–Zn at 2.54 Å, against 4.19 in the perfect film"}, "film's_change": {"furthest_move": "Ga by 1.84 Å", "move_over_0.5_Å": "2 Ga, 9 O, 3 Zn and 1 In", "bonds_broken": "2 In–O, 4 Ga–O and 2 Zn–O", "bonds_made": "1 In–O, 4 Ga–O and 4 Zn–O"}, "atoms_within_3.5_Å_xyz": "Ga -0.96 0.13 -0.50; O 0.58 0.40 -1.46; O -0.91 -1.62 0.26; Zn 1.95 -0.58 -0.55; O -1.81 1.49 0.37; O -1.64 -0.58 -2.14; Ga -0.67 2.10 1.80; O -0.75 0.50 2.71; O 0.74 2.67 0.79; O 1.58 -1.73 1.80; Ga 0.45 -2.84 0.82; O 1.73 -2.44 -0.75; Ga 0.05 -0.34 -3.15; O 3.12 0.71 0.09; Ga -2.24 -2.27 -1.03; In 0.99 -0.42 3.29", "trapped_electrons'_Kohn–Sham_level_eV": {"r²SCAN": -0.66, "HSE06": -1.27, "DD-PBE0": -2.12, "HISS": -1.77, "HSE06, relaxed": -1.33}, "formation_energy_eV": {"r²SCAN": 3.69, "HSE06": 3.57, "DD-PBE0": 3.64, "HISS": 3.95, "HSE06, relaxed": 3.58}}], "level_(+2/0)_from_the_conduction_edge_eV": {"r²SCAN": 0.67, "HSE06": 0.49, "DD-PBE0": 0.08, "HISS": 0.12, "HSE06, relaxed": 0.46}, "stable_charge_at_the_conduction_edge,_before_any_hop": {"r²SCAN": "+2", "HSE06": "+2", "DD-PBE0": "+2", "HISS": "+2", "HSE06, relaxed": "+2"}, "those_methods_agree_on_it": true, "levels_with_every_charge_at_the_chosen_site_eV": {"(+2/+1)": {"r²SCAN": 1.65, "HSE06": 1.57, "DD-PBE0": 1.18, "HISS": 1.2, "HSE06, relaxed": 1.54}, "(+1/0)": {"r²SCAN": -0.32, "HSE06": -0.6, "DD-PBE0": -1.01, "HISS": -0.96, "HSE06, relaxed": -0.63}}, "correlation_energy_U_there,_the_second_electron's_level_less_the_first's_eV": {"r²SCAN": -1.98, "HSE06": -2.17, "DD-PBE0": -2.18, "HISS": -2.16, "HSE06, relaxed": -2.18}, "note_on_the_runs": "A run of rough relaxations has up to four, with the time of all and the steps of the longest.", "run_times": ["rough r²SCAN relaxations of a search, in our DFT code, 24 runs (167 to 168 atoms): 65 to 583 s each on 4 vCPUs (AMD EPYC, Intel Xeon).", "relaxations with a learned potential, and not DFT, 2 runs (167 atoms): 5 to 6 s each on one shared H100.", "rough r²SCAN relaxations of a search, in our DFT code, 23 runs (167 to 168 atoms): 55 to 969 s each on 8 vCPUs (AMD EPYC, Intel Xeon).", "r²SCAN relaxation and single point, in our DFT code, 6 runs (167 to 168 atoms): 148 to 326 s each on 8 vCPUs (AMD EPYC).", "single points in HSE06, DD-PBE0, HISS, with the search for lower states, in our DFT code, 3 runs (167 atoms): 42 to 75 s each on one H200.", "HSE06 relaxation and single point, in our DFT code, 4 runs (167 to 168 atoms): 22 to 34 s each on one H200.", "the molecule O₂ in each method, in our DFT code (2 atoms): 231 s on 8 vCPUs (AMD EPYC).", "r²SCAN force constants by finite differences, in our DFT code (168 atoms): 268 s on 8 vCPUs (AMD EPYC).", "single points in HSE06, DD-PBE0, HISS, with the search for lower states, in our DFT code (168 atoms): 45 s on one H100.", "single points in r²SCAN, HSE06, DD-PBE0, HISS, with the search for lower states, in our DFT code (168 atoms): 114 s on one H200.", "single points in HSE06, with the search for lower states, in our DFT code (168 atoms): 34 s on one H200."]}